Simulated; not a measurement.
{"material": "amorphous SiO₂/largely crystalline HfO₂ with an oxide layer of 75% La and 25% Dy", "family": "dipole layers between amorphous silica and largely crystalline hafnia", "design": {"dopant": "La", "codopant": "Dy", "share": 25}, "added_cations_1e14_per_cm2": {"Dy": 1.81, "La": 5.44}, "method": "Learned potentials made this structure. NEP89 quenched the two films, and PET-MAD relaxed them, and then, with every mass set to 25 u, melted the middle of the stack at 5000 K, held it at 3200 K for 4.5 ps, cooled it to 1400 K in 9 ps and then to 100 K, and relaxed it. r²SCAN in our DFT code at 500 eV (PAW, Γ point, dipole correction) then relaxed it for up to 12 steps, towards 0.12 eV/Å. Atoms tagged 0 stayed where the potentials put them, and those tagged 2 moved as one body. The undoped stacks' and crystalline oxides' values were calculated beforehand in our DFT code, with the same PAW files. A threshold shift is the vacuum step of a blank, which is the same stack with a layer of HfO₂, less this stack's. The learned potential is poor for open 4f shells, so it melted Y in place of Dy, and only the DFT relaxation tells the two apart. There Dy is trivalent, with its 4f electrons held in the core, so their levels are left out of the gap.", "check_against_measurements": "This method missed its check: for six elements, differences between mean shifts were 0.32 V off, where 0.25 was allowed and predicting no change gives 0.44. That supports a large change's direction, and not its size. The other quantities are unchecked. Measured with Dy alone, in other stacks: about −0.25 V from a 1 nm cap, of which an unknown share reached the interface (Van Elshocht et al., Journal of Vacuum Science and Technology B 27, 209, 2009).", "limits": "There is no silicon channel, gate metal or fixed charge, and the layer was put at the interface by hand. The potentials have no explicit long-range electrostatics. PET-MAD's energies favour large dipoles more than r²SCAN's do, so it probably exaggerates differences between layers. The slab's free faces can set its gap. The melt's height is fixed by an assumed volume for each oxide, which the added thickness mostly repeats.", "note": "This is one small glass. Its step scatters from glass to glass by 0.6 to 1.2 V, depending on the layer, so only the mean of many is a prediction. A state's shares are as our DFT code divides it among the atoms, and another division would give other shares.", "caution": "Some of these results are doubtful; see the notes after them.", "zero_of_the_shifts": "The blank only adds HfO₂ to HfO₂, which should shift nothing, yet its vacuum step lies 0.26 ± 0.05 V from that of the stack with no layer, for an unknown cause. So the zero of these shifts is unsure by about that much, and those from the blank were mostly more negative than the measured ones.", "threshold_shift_of_all_cells_V": {"mean": -0.62, "standard_error": 0.06, "cells": 127, "mean_from_the_stack_with_no_layer": -0.359}, "r2SCAN": {"vacuum_step_hafnia_less_silica_eV": -1.399, "slab_gap_eV": 4.064, "highest_filled_state_shares": {"O": 0.95, "Si": 0.01, "Hf": 0.01, "La": 0.03, "Dy": 0.0}, "lowest_empty_state_shares": {"O": 0.4, "Si": 0.0, "Hf": 0.58, "La": 0.02, "Dy": 0.0}, "threshold_shift_V": -0.145, "largest_force_left_eV_per_angstrom": 0.062, "dopants": {"Dy": {"effective_coordination_number": 5.07, "oxygen_bond_angstrom": 2.238, "share_of_its_oxygens_on_Si": 0.36, "share_of_its_oxygens_on_Hf": 0.36}, "La": {"effective_coordination_number": 5.77, "oxygen_bond_angstrom": 2.433, "share_of_its_oxygens_on_Si": 0.52, "share_of_its_oxygens_on_Hf": 0.44}}, "Si_O_Si_bridges": 41, "oxygens_on_one_Si": 14, "O_O_bonds": 0}, "structure_from_the_learned_potentials": {"cell_angstrom": [10.5, 10.5, 30.0], "elements": "O Si Si Si O O O Si O O O O O O O Si O O Si Si O O Si O O Si O O Si O Si O Si O Si O O O Si O O O O O Si Si O O O Si O O O O Si O O Si O O O O O Si O Si O Si Si Si O O O O O Hf O Hf O O Hf Hf Hf Hf Hf O O O Hf O O O O Hf O Hf O O O O O O O O O O O O O Hf O Hf Hf O Hf Hf O O O O Hf Hf O O O Hf O O Hf O Hf Hf Hf O O O Hf O O O O Hf O O O O O O La La La O La O O O O La O Dy O Dy O La", "tags": "11101010011010101100010010001110100001111110111101101010100001010011101011112111111121212122222122121222122212212221111121112221112222112212212111111111111111111111", "positions_angstrom": [[1.975, 5.302, 12.655], [6.664, 9.642, 10.679], [6.098, 7.206, 12.254], [6.634, 8.382, 7.727], [5.003, 8.602, 16.329], [3.826, 2.789, 9.042], [9.976, 8.284, 11.18], [9.465, 2.589, 8.495], [0.504, 2.255, 8.031], [10.393, 5.627, 10.972], [1.739, 6.96, 10.331], [0.215, 10.23, 7.989], [2.764, 10.002, 12.068], [9.564, 5.928, 6.308], [7.591, 0.452, 10.788], [0.152, 10.073, 6.353], [2.958, 4.407, 15.044], [6.835, 3.124, 10.974], [8.408, 1.641, 6.058], [4.251, 2.934, 7.503], [5.741, 6.997, 7.729], [4.576, 7.767, 12.034], [5.97, 5.375, 7.65], [7.142, 5.053, 6.586], [6.526, 5.877, 11.423], [5.689, 0.572, 6.32], [8.088, 7.968, 7.184], [10.138, 7.206, 8.618], [2.054, 0.936, 11.654], [3.121, 10.374, 15.625], [6.109, 4.527, 10.641], [8.391, 1.663, 7.693], [3.414, 3.317, 10.491], [6.766, 9.087, 9.17], [2.854, 0.858, 6.366], [1.548, 0.157, 5.694], [4.211, 0.313, 5.65], [1.303, 0.798, 10.206], [1.565, 5.539, 11.109], [8.164, 10.198, 14.411], [4.548, 4.338, 11.009], [8.7, 7.423, 14.796], [3.242, 2.054, 11.465], [4.683, 4.481, 7.203], [0.061, 7.192, 10.206], [4.255, 9.382, 12.284], [7.098, 8.448, 11.751], [9.217, 2.395, 10.091], [3.076, 2.492, 6.441], [6.748, 4.675, 17.087], [2.048, 4.191, 10.356], [6.43, 4.784, 9.086], [0.465, 5.141, 14.685], [9.149, 4.119, 8.099], [7.635, 6.213, 14.641], [2.651, 0.53, 7.976], [6.387, 6.87, 13.796], [9.586, 7.378, 7.085], [9.504, 0.503, 5.66], [8.792, 3.213, 5.66], [6.974, 1.133, 5.47], [5.174, 10.09, 11.125], [6.045, 9.573, 6.815], [4.648, 9.927, 15.403], [5.433, 1.809, 7.357], [8.686, 4.574, 6.605], [1.042, 1.496, 12.759], [7.991, 1.983, 11.113], [2.019, 5.538, 14.326], [1.196, 0.878, 8.61], [7.052, 6.044, 16.2], [10.424, 8.464, 6.188], [8.431, 2.594, 20.839], [4.918, 10.417, 20.788], [10.098, 2.394, 18.83], [8.517, 6.556, 19.357], [10.181, 1.229, 22.715], [3.26, 4.035, 20.426], [6.57, 2.617, 18.946], [7.895, 3.617, 16.748], [4.934, 1.308, 19.336], [10.175, 3.779, 20.393], [10.248, 9.144, 20.437], [6.66, 9.236, 20.352], [6.681, 5.008, 24.104], [7.006, 5.271, 18.621], [4.932, 8.96, 24.468], [5.143, 4.451, 17.005], [4.932, 7.592, 22.998], [1.383, 5.093, 20.569], [3.176, 3.758, 22.518], [6.68, 6.476, 22.709], [10.184, 3.757, 22.521], [10.18, 5.006, 24.106], [3.179, 1.228, 22.712], [8.237, 1.408, 18.833], [4.928, 3.711, 24.468], [1.433, 8.957, 24.47], [7.075, 7.944, 18.745], [10.18, 6.476, 22.713], [1.546, 2.843, 17.005], [1.433, 3.71, 24.48], [1.43, 0.899, 24.53], [8.43, 0.903, 24.529], [10.177, 7.779, 18.876], [8.427, 6.155, 24.527], [6.688, 3.755, 22.52], [4.932, 0.901, 24.522], [5.024, 5.114, 20.491], [4.931, 2.342, 22.997], [6.688, 9.005, 22.515], [1.558, 1.389, 18.693], [1.43, 7.591, 22.995], [1.43, 6.153, 24.528], [8.431, 7.594, 22.996], [1.366, 6.426, 19.087], [8.145, 4.82, 14.045], [1.447, 7.849, 20.868], [6.47, 0.064, 18.794], [4.94, 7.968, 20.578], [10.181, 10.254, 24.101], [3.125, 9.255, 20.319], [1.267, 10.387, 20.234], [9.999, 5.187, 18.756], [3.182, 6.477, 22.713], [6.683, 10.257, 24.1], [10.183, 9.006, 22.514], [8.421, 0.757, 17.013], [6.676, 4.016, 20.447], [8.43, 7.886, 20.911], [1.43, 2.344, 23.004], [8.433, 2.346, 23.002], [3.18, 10.253, 24.099], [8.436, 3.711, 24.479], [1.466, 2.598, 20.746], [8.413, 5.15, 20.765], [3.18, 5.006, 24.104], [6.684, 1.228, 22.71], [9.889, 2.647, 15.008], [4.932, 6.153, 24.53], [8.434, 8.96, 24.471], [3.031, 4.214, 17.042], [3.18, 9.005, 22.513], [4.889, 2.612, 20.914], [0.5, 9.368, 14.664], [2.789, 7.971, 18.695], [2.476, 7.013, 14.676], [5.804, 0.496, 15.788], [7.619, 1.864, 14.93], [10.02, 3.826, 12.962], [7.465, 9.23, 16.384], [3.179, 5.339, 18.808], [4.942, 6.884, 18.418], [3.32, 0.199, 18.828], [8.479, 2.104, 12.623], [3.406, 2.769, 18.745], [8.641, 10.332, 20.082], [1.831, 8.446, 16.258], [1.499, 5.69, 17.127], [10.219, 4.152, 16.582], [0.914, 0.125, 17.393], [9.428, 8.872, 13.304], [4.804, 9.672, 13.77], [1.078, 1.044, 15.146]]}, "structure_after_r2SCAN": {"cell_angstrom": [10.5, 10.5, 30.0], "elements": "O Si Si Si O O O Si O O O O O O O Si O O Si Si O O Si O O Si O O Si O Si O Si O Si O O O Si O O O O O Si Si O O O Si O O O O Si O O Si O O O O O Si O Si O Si Si Si O O O O O Hf O Hf O O Hf Hf Hf Hf Hf O O O Hf O O O O Hf O Hf O O O O O O O O O O O O O Hf O Hf Hf O Hf Hf O O O O Hf Hf O O O Hf O O Hf O Hf Hf Hf O O O Hf O O O O Hf O O O O O O La La La O La O O O O La O Dy O Dy O La", "tags": "11101010011010101100010010001110100001111110111101101010100001010011101011112111111121212122222122121222122212212221111121112221112222112212212111111111111111111111", "positions_angstrom": [[2.072, 5.351, 12.522], [6.64, 9.706, 10.645], [6.063, 7.288, 12.211], [6.634, 8.382, 7.727], [5.125, 8.682, 16.211], [3.826, 2.789, 9.042], [9.982, 8.393, 11.098], [9.465, 2.589, 8.495], [0.504, 2.255, 8.031], [10.437, 5.72, 10.935], [1.764, 7.066, 10.272], [0.215, 10.23, 7.989], [2.762, 10.088, 12.071], [9.564, 5.928, 6.308], [7.565, 0.519, 10.74], [0.152, 10.073, 6.353], [3.106, 4.51, 14.864], [6.838, 3.194, 11.001], [8.408, 1.641, 6.058], [4.251, 2.934, 7.503], [5.741, 6.997, 7.729], [4.547, 7.856, 11.999], [5.97, 5.375, 7.65], [7.142, 5.053, 6.586], [6.492, 5.982, 11.348], [5.689, 0.572, 6.32], [8.088, 7.968, 7.184], [10.138, 7.206, 8.618], [2.042, 1.004, 11.638], [3.11, 10.346, 15.541], [6.101, 4.587, 10.64], [8.391, 1.663, 7.693], [3.403, 3.383, 10.458], [6.766, 9.087, 9.17], [2.854, 0.858, 6.366], [1.548, 0.157, 5.694], [4.211, 0.313, 5.65], [1.294, 0.814, 10.201], [1.611, 5.624, 11.007], [8.079, 10.309, 14.248], [4.542, 4.385, 10.999], [8.71, 7.52, 14.582], [3.193, 2.154, 11.465], [4.683, 4.481, 7.203], [0.084, 7.272, 10.178], [4.257, 9.472, 12.247], [7.071, 8.534, 11.742], [9.222, 2.436, 10.09], [3.076, 2.492, 6.441], [6.898, 4.73, 16.919], [2.064, 4.282, 10.226], [6.43, 4.784, 9.086], [0.574, 5.187, 14.554], [9.149, 4.119, 8.099], [7.672, 6.286, 14.483], [2.651, 0.53, 7.976], [6.34, 6.901, 13.741], [9.586, 7.378, 7.085], [9.504, 0.503, 5.66], [8.792, 3.213, 5.66], [6.974, 1.133, 5.47], [5.145, 10.166, 11.056], [6.045, 9.573, 6.815], [4.671, 10.019, 15.338], [5.433, 1.809, 7.357], [8.686, 4.574, 6.605], [1.0, 1.55, 12.718], [7.982, 2.038, 11.092], [2.117, 5.615, 14.176], [1.196, 0.878, 8.61], [7.178, 6.127, 16.072], [10.424, 8.464, 6.188], [8.606, 2.586, 20.609], [5.121, 10.422, 20.536], [10.26, 2.469, 18.599], [8.696, 6.574, 19.13], [10.368, 1.198, 22.474], [3.477, 4.04, 20.2], [6.761, 2.637, 18.71], [8.071, 3.711, 16.584], [5.127, 1.308, 19.067], [10.345, 3.807, 20.172], [10.449, 9.153, 20.19], [6.851, 9.238, 20.115], [6.868, 4.978, 23.863], [7.135, 5.313, 18.45], [5.12, 8.93, 24.228], [5.307, 4.463, 16.782], [5.12, 7.562, 22.757], [1.585, 5.065, 20.365], [3.364, 3.727, 22.277], [6.868, 6.445, 22.468], [10.372, 3.727, 22.28], [10.368, 4.976, 23.866], [3.366, 1.198, 22.472], [8.436, 1.432, 18.631], [5.115, 3.68, 24.228], [1.621, 8.926, 24.229], [7.273, 7.974, 18.503], [10.367, 6.446, 22.473], [1.702, 2.86, 16.817], [1.62, 3.679, 24.24], [1.617, 0.869, 24.29], [8.618, 0.872, 24.288], [10.374, 7.798, 18.623], [8.615, 6.124, 24.287], [6.875, 3.725, 22.28], [5.119, 0.87, 24.282], [5.201, 5.1, 20.341], [5.119, 2.311, 22.756], [6.876, 8.974, 22.274], [1.735, 1.416, 18.563], [1.618, 7.561, 22.754], [1.617, 6.123, 24.287], [8.619, 7.563, 22.755], [1.568, 6.426, 18.913], [8.185, 4.91, 13.864], [1.627, 7.821, 20.635], [6.687, 0.072, 18.567], [5.133, 7.972, 20.299], [10.368, 10.223, 23.86], [3.32, 9.267, 20.089], [1.484, 10.387, 20.102], [10.2, 5.225, 18.569], [3.37, 6.447, 22.472], [6.871, 10.226, 23.859], [10.37, 8.975, 22.273], [8.581, 0.845, 16.783], [6.852, 4.02, 20.224], [8.628, 7.881, 20.674], [1.618, 2.314, 22.764], [8.62, 2.315, 22.761], [3.367, 10.222, 23.859], [8.623, 3.681, 24.238], [1.633, 2.569, 20.507], [8.598, 5.151, 20.538], [3.367, 4.975, 23.864], [6.872, 1.197, 22.469], [9.946, 2.73, 14.88], [5.12, 6.123, 24.29], [8.622, 8.929, 24.23], [3.191, 4.235, 16.839], [3.368, 8.974, 22.272], [5.077, 2.584, 20.67], [0.402, 9.422, 14.612], [2.952, 8.006, 18.469], [2.524, 7.112, 14.494], [5.748, 0.658, 15.771], [7.623, 1.976, 14.826], [10.099, 3.86, 12.85], [7.534, 9.321, 16.235], [3.383, 5.372, 18.605], [5.1, 6.972, 18.098], [3.483, 0.222, 18.622], [8.51, 2.144, 12.582], [3.599, 2.789, 18.516], [8.85, 10.334, 19.85], [1.776, 8.44, 16.137], [1.681, 5.716, 16.936], [10.377, 4.188, 16.445], [0.945, 0.125, 17.367], [9.391, 9.016, 13.164], [4.862, 9.8, 13.702], [1.029, 1.062, 15.097]]}, "notes_on_the_results": {"known_limit": "Where our DFT code holds a lanthanide's 4f shell in the core, it uses pslibrary's PAW files with an added f projector. That projector was set by agreement with VASP, so a repeat in VASP isn't wholly independent. "}, "run_times": ["melt and quench of 2 cells with the learned potential PET-MAD, 64 runs (164 atoms): 2,838 to 6,521 s each on 4 vCPUs (AMD EPYC, Intel Xeon).", "r²SCAN relaxation in our DFT code, 127 runs (164 atoms): 148 to 838 s each on 16 vCPUs (AMD EPYC, Intel Xeon).", "HSE06 single point in our DFT code, 4 runs (164 atoms): 502 to 893 s each on 16 vCPUs (AMD EPYC, Intel Xeon)."]}